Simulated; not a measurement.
{"formula": "Cu2RhO2(SeO4)", "space_group": "C2/c", "property": "orbital make-up of the electronic states", "method": {"name": "r²SCAN+U (U = 3 eV on Cu), with Löwdin's projections of the states", "program": "our DFT code", "known_error": "In our tests on eleven compounds of Cr to Ni, VASP's U, which acts on other orbitals than our DFT code's, gave the d states 1 to 9 points more of the valence edge, in one made the lowest empty state another band's, and moved the d states' centre up by up to 0.4 eV and the anion's p down by up to 0.6 in the five where those were compared, while another choice of orbitals often changes a share by 10 to 60% of itself."}, "notes": ["Our DFT code projects the states on free atoms' orbitals, made orthogonal by Löwdin's method, and our own script averages over energy, so counts and shares are approximate.", "A shell's centre is the mean energy of the middle 80% of its filled states, over all its element's atoms, and its marks are the means around their 10% and 90% points. Its count includes its share of the bonds, so a formally empty shell has one too.", "What a shell has below the lowest energy that is counted, as in the 2s bands of N, O and F, is left out, so its count can be short.", "Energies are from the Fermi level, and states are counted down to −12 eV. A shell may have gaps between its marks, so its centre is a mean and needn't be a level. Weight in a distant band can pull a mark far out, and the centre too.", "The U lowers the filled states of the shell that it acts on and raises the empty ones, so these figures depend on its size.", "Densities of states are of both spins, and are converged to about 5%, except beside narrow peaks and in dips. Those at the Fermi level are averaged over about 0.1 eV, so beside a steep edge they take in its tail.", "The rest of the states lies in shells that aren't named, such as most elements' outer s, or in no orbital, as between the atoms. Most metals' empty p shells aren't projected on, so their neighbours' counts and shares take in part of that weight.", "These states are calculated without spin–orbit coupling, which would split Se 4p.", "The remaining notes are on the crystal's structure and ground state.", "r²SCAN+U can choose the wrong magnetic order, or give one to a crystal that really has none."], "caution": "The crystal's structure or ground state is in some doubt; see the notes after the results.", "values": {"filled_shells": {"Cu 3d": {"electrons_per_atom": 9.5, "centre_eV": -2.67, "lower_mark_eV": -5.0, "upper_mark_eV": -1.2}, "Rh 4d": {"electrons_per_atom": 7.1, "centre_eV": -3.28, "lower_mark_eV": -7.2, "upper_mark_eV": -0.9}, "Se 4p": {"electrons_per_atom": 1.7, "centre_eV": -7.26, "lower_mark_eV": -8.3, "upper_mark_eV": -2.5}, "O 2p": {"electrons_per_atom": 4.8, "centre_eV": -4.57, "lower_mark_eV": -7.6, "upper_mark_eV": -1.5}}, "states_at_the_fermi_level_per_eV_per_atom": 0.41, "mean_states_per_eV_per_atom_in_ranges_from_the_fermi_level": {"−1.5 to 0 eV": 0.54, "−0.3 to 0 eV": 0.33, "0 to 0.3 eV": 0.32, "0 to 1.5 eV": 0.2}, "shares_at_the_fermi_level_percent": {"Cu 3d": 60, "O 2p": 26, "Rh 4d": 7, "Se 4p": 1, "the rest": 6}, "states_at_the_fermi_level_per_eV_per_atom_of_its_element": {"Cu 3d": 1.22, "Rh 4d": 0.28, "Se 4p": 0.056, "O 2p": 0.18}}, "structure": {"cell": {"a": 9.69, "b": 8.889, "c": 5.19, "beta": 96.23}, "sites": [["Cu", "8f", 0.1978, 0.1035, 0.2946], ["Rh", "4e", 0, 0.4124, 0.25], ["Se", "4e", 0, 0.7822, 0.25], ["O", "8f", 0.1, 0.253, 0.0811], ["O", "8f", 0.1054, 0.4211, 0.5993], ["O", "8f", 0.1226, 0.101, 0.6506]], "relaxed_in": "r²SCAN+U (U = 3 eV on Cu)", "starting_structure": "a calculated one from the Alexandria database"}, "ground_state": {"method": "r²SCAN+U", "program": "our DFT code", "energy_above_hull_meV_per_atom": 151, "magnetic_order": "ferromagnetic", "kind_of_order_is_decided_in_this_method": false}, "notes_on_the_results": {"notes": ["Within 1.5 eV of the Fermi level the density of states, per eV and atom and averaged over about 0.1 eV, is highest (1.09) at the lower end of that range. Within 1.5 eV of the Fermi level it is lowest (0.013) at −0.45 eV.", "The remaining notes are on the crystal's structure and ground state.", "The magnetic order is undecided, since the lowest states are too close to rank with confidence.", "The electrons with a U may settle in several states, and this is the lowest that a search found in this cell.", "The crystal comes out as a metal with its U, which suits insulators: a U favours moments, and an order of charges or orbitals that would open a gap can be missed."]}, "run_times": {"this_property": ["Our DFT code, r²SCAN+U single point with density of states (20 atoms, 252 k-points, 1,300-point k-mesh for the density of states, spin-polarised): 2.5 min on 16 vCPUs (AMD EPYC)."]}}